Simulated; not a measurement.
{"formula": "Cu2InBS4", "space_group": "I-4", "property": "relaxed structure and formation energy", "method": {"name": "r²SCAN", "program": "dft", "known_error": "On compounds other than oxides and halides in our tests, it missed measured formation enthalpies by 0.06 eV per atom and volumes by 1.6% on average. Its competing phases and elements may have used any of our builds. Put on one zero, their energies agreed within 0.13 meV per atom in nine of ten, but about one magnetic run in fifty ended in another state."}, "notes": ["A learned potential took the relaxation's first steps, and DFT finished it. No distortion of lower symmetry was looked for, except any that an order of spins or orbitals brings, so the crystal may be unstable against one.", "The hull is built from a list of measured and predicted phases of these elements, in the same method. Most of those were relaxed by a learned potential and then loosely by DFT, which in a few left the potential's cell as it was.", "In our tests the cohesive energies of 22 transition metals missed by 0.4 eV per atom on average, and a compound carries its elements' errors in proportion.", "A label such as Cu1 counts that element's sites, in the structure's order.", "Our list of phases has no other structure of this formula, so none was compared.", "r²SCAN puts Cu's and Ag's filled d levels too high, so such a compound's gap is typically 0.6 to 1.1 eV too narrow, and can close."], "values": {"formation_energy_eV_per_atom": -0.516, "energy_above_hull_meV_per_atom": 27, "cohesive_energy_eV_per_atom": 4.04, "band_gap_eV": 1.56, "gap_is_direct": false, "least_direct_gap_eV": 1.59, "density_g_per_cm3": 4.53, "volume_Å3_per_atom": 17.46, "magnetic_order": "none", "dimensions_of_bonding": 3, "is_polar": false, "nearest_neighbours_Å": {"B–S": 1.95, "Cu–S": 2.28, "In–S": 2.47}, "neighbours": {"Cu1": "4 S at 2.28 Å [CuS₄ tetrahedron, angles 100 to 115°]", "Cu2": "4 S at 2.35 Å [CuS₄ tetrahedron, angles 102 to 125°]", "In": "4 S at 2.47 Å [InS₄ tetrahedron]", "B": "4 S at 1.95 Å", "S": "1 B at 1.95 Å, 2 Cu at 2.28 and 2.35 Å and 1 In at 2.47 Å"}, "shortest_distances_of_other_pairs_Å": {"Cu–Cu": 3.66, "Cu–In": 3.66}, "lowest_mixture_of_other_formulas": [{"formula": "CuBS2", "space_group": "I-42d", "share_of_atoms": 0.5, "formation_energy_eV_per_atom": -0.446, "structure_is_from": "the Materials Project"}, {"formula": "CuInS2", "space_group": "I-42d", "share_of_atoms": 0.5, "formation_energy_eV_per_atom": -0.64, "structure_is_from": "the Materials Project"}], "energy_above_that_mixture_meV_per_atom": 27}, "structure": {"cell": {"a": 5.22, "c": 10.256}, "sites": [["Cu", "2a", 0, 0, 0], ["Cu", "2c", 0, 0.5, 0.25], ["In", "2b", 0, 0, 0.5], ["B", "2d", 0, 0.5, 0.75], ["S", "8g", 0.2027, 0.2654, 0.8564]], "relaxed_in": "r²SCAN", "before_relaxation": {"source": "a calculated one, made by putting other elements into a structure from the Materials Project or the Crystallography Open Database and relaxing it with the learned potential PET-OMat", "space_group": "I-4", "cell": {"a": 5.257, "c": 10.288}, "sites": [["Cu", "2a", 0, 0, 0], ["Cu", "2c", 0, 0.5, 0.25], ["In", "2b", 0, 0, 0.5], ["B", "2d", 0, 0.5, 0.75], ["S", "8g", 0.2013, 0.2656, 0.8558]]}}, "notes_on_the_results": {"notes": ["Through its 4 S, each Cu shares corners with 4 Cu (Cu–S–Cu 104°), 4 In and 4 B. Through its 4 S, In shares corners with 8 Cu and 4 B. Through its 4 S, B shares corners with 8 Cu and 4 In.", "The formation energy is relative to fcc Cu, tetragonal In, α-rhombohedral B and orthorhombic S₈.", "No moments survive from a start with parallel spins.", "The band gap is indirect, from a point near k = (0.02, 0.55, 0) to Γ. The least direct gap lies at Γ. Here k is in the reciprocal axes of the conventional cell."]}, "run_times": {"relaxation_and_ground_state": ["The learned potential PET-MAD, first guess at the structure, which DFT may not use (8 atoms): 14 s on 4 vCPUs (AMD EPYC).", "r²SCAN single point, 2 runs (8 atoms): 10 s (75 k-points, spin-polarised) and 14 s (245 k-points) on 4 vCPUs (Intel Xeon).", "r²SCAN relaxation (8 atoms, 75 k-points, 5 steps): 23 s on 4 vCPUs (AMD EPYC 7R43).", "r²SCAN single point with band energies, 3 runs (8 atoms, 75 k-points): from 6 s (bands at 30 k-points) to 21 s (bands at 43 k-points) on 4 vCPUs (Intel Xeon), summing to 40 s.", "Together these used 6.7 vCPU-minutes."]}}